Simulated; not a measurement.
{"formula": "HgMnBr4", "space_group": "R-3m", "property": "band gap", "method": {"name": "HSE06, without phonons or spin–orbit coupling, but for the values that name the coupling", "program": "dft", "known_error": "We have no test on such magnets, and in our tests on 44 magnetic insulators of 3d metals HSE06 missed the measured gap by 0.7 eV on average."}, "notes": ["Excitations within a partly filled d shell can absorb light far below this gap.", "That is with the moments along c, and is only an estimate, since a magnet's band edges may be other states in the two methods.", "The remaining notes are on the crystal's structure and ground state.", "r²SCAN+U+rVV10 can choose the wrong magnetic order, or give one to a crystal that really has none."], "caution": "The crystal's structure or ground state is in some doubt; see the notes after the results.", "values": {"band_gap_eV": 3.08, "gap_type": "direct", "valence_top_at": "Γ", "conduction_bottom_at": "Γ", "least_direct_gap_eV": 3.08, "band_gap_with_spin_orbit_eV": 2.96, "sizes_of_the_largest_moments_within_atomic_spheres_μB": {"Mn": 4.59}}, "structure": {"cell": {"a": 3.942, "c": 37.706}, "sites": [["Hg", "3a", 0, 0, 0], ["Mn", "3b", 0, 0, 0.5], ["Br", "6c", 0, 0, 0.206], ["Br", "6c", 0, 0, 0.3769]], "relaxed_in": "r²SCAN+U+rVV10 (U = 1.7 eV on Mn)", "starting_structure": "a calculated one, made by putting other elements into a structure from the Materials Project or the Crystallography Open Database and relaxing it with the learned potential PET-OMat"}, "ground_state": {"method": "r²SCAN+U+rVV10", "program": "dft", "energy_above_hull_meV_per_atom": 15, "band_gap_eV": 2.4, "band_gap_with_spin_orbit_eV": 2.29, "magnetic_order": "ferromagnetic", "kind_of_order_is_decided_in_this_method": false}, "notes_on_the_results": {"notes": ["Both edges belong to the majority spin.", "The gap with spin–orbit coupling is HSE06's, less the 0.12 eV that the coupling takes from the gap in r²SCAN+U+rVV10 on this structure.", "The remaining notes are on the crystal's structure and ground state.", "The magnetic order is undecided, since the lowest states are too close to rank with confidence."]}, "run_times": {"this_property": ["HSE06 single point with band energies (6 atoms, 49 k-points, bands at 5 k-points, spin-polarised): 13 s on 16 vCPUs (AMD EPYC 9R45)."]}}